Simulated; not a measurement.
{"formula": "Sc8RuSn2", "space_group": "Immm", "property": "a calculation that gave no result", "of": {"calculation": "magnetocrystalline anisotropy", "settings": {"functional": "r2SCAN", "self-consistent": false}}, "method": {"name": "magnetocrystalline anisotropy, for the crystal as relaxed in r²SCAN", "program": "dft"}, "notes": ["The remaining notes are on the crystal's structure and ground state.", "r²SCAN can give a metal moments that are too large, or that the real one lacks, and can choose the wrong order."], "structure": {"cell": {"a": 5.081, "b": 6.543, "c": 14.74}, "sites": [["Sc", "4g", 0, 0.2468, 0], ["Sc", "4i", 0, 0, 0.1858], ["Sc", "8l", 0, 0.2416, 0.3714], ["Ru", "2b", 0, 0.5, 0.5], ["Sn", "4j", 0.5, 0, 0.3143]], "relaxed_in": "r²SCAN", "starting_structure": "a calculated one from the Alexandria database"}, "ground_state": {"method": "r²SCAN", "program": "dft", "energy_above_hull_meV_per_atom": 41, "magnetic_order": "ferromagnetic"}, "notes_on_the_results": {"notes": ["The anisotropy is not settled, since the spins' response to spin–orbit coupling could not be solved."]}, "run_times": {"this_calculation": ["r²SCAN single point with force-theorem magnetic anisotropy, stopped by an error (11 atoms, 243 k-points, spin-polarised): 2.0 min on 16 vCPUs (Intel Xeon)."]}}